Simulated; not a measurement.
{"formula": "Tl2WBr8", "space_group": "C2/m", "property": "refractive index and optical absorption", "method": {"name": "r²SCAN with spin–orbit coupling, by independent particles, with the shift that would give HSE06's gap without the coupling, and without excitons, local fields or phonons", "program": "dft"}, "notes": ["Optical spectrum by independent particles, in the DFT code with r²SCAN and spin–orbit coupling, on the structure that r²SCAN+rVV10 relaxed, without excitons, local fields or phonons. Each transition is smeared by 0.1 eV, which limits how well an onset is placed."], "caution": "Some of these results are doubtful; see the notes after them.", "values": {"refractive_index_at_589_nm": null, "onset_of_direct_absorption_at_1_per_μm_eV": null}, "structure": {"cell": {"a": 12.248, "b": 9.994, "c": 6.318, "beta": 98.71}, "sites": [["Tl", "4i", 0.3681, 0, 0.2011], ["W", "2a", 0, 0, 0], ["Br", "4i", 0.1156, 0, 0.352], ["Br", "4i", 0.3875, 0, 0.7125], ["Br", "8j", 0.1209, 0.172, 0.8775]], "relaxed_in": "r²SCAN+rVV10", "starting_structure": "a calculated one from the Alexandria database"}, "ground_state": {"method": "r²SCAN+rVV10", "program": "dft", "energy_above_hull_meV_per_atom": 87, "magnetic_order": "none"}, "notes_on_the_results": {"notes": ["Since the unshifted direct gap with the coupling is so narrow, none of the figures in these notes is given as a value.", "Every transition is moved up by 0.26 eV, which without the coupling would make the least direct gap 0.34 eV, as in HSE06. The coupling narrows r²SCAN's least direct gap by 0.05 eV, to 0.03 eV, which the shift makes 0.29 eV. It narrows r²SCAN's band gap by 0.04 eV, and the same change turns the 0.30 eV in HSE06 into 0.26 eV.", "Averaged over polarisations, absorption reaches 1 per μm (10⁴ cm⁻¹) at 0.29 eV, which is 0.03 eV above the band gap of 0.26 eV, and 10 per μm at 0.89 eV. At 589 nm (2.10 eV) it is 24 per μm. The value at 589 nm is rough: near that height above the edge, a sum on this k-mesh without the coupling is up to 20% off the converged absorption. The absorption that is given below without the coupling is the converged one.", "Up to 7 eV, the mean ε₂, smoothed by 0.1 eV, has peaks of 11 at 0.4 eV, 8.7 at 1.0 eV, 2.8 at 4.4 eV and 4.2 at 5.4 eV.", "With the ions held, the mean permittivity is 17.93 in the static limit, for a long-wave index of 4.23 and a birefringence of 1.631. At 589 nm the mean refractive index is 2.14 (1.67 along a, 2.21 along b and 2.57 perpendicular to the ab plane), with a birefringence of 0.900. That photon's energy lies above the direct gap, so the index there is the real part of a complex one, and can change fast with the wavelength. The mean index doesn't rise from 656 nm to 486, where it is 2.32 and 1.84, so it has no Abbe number.", "Sunlight (AM1.5G) offers 69.0 mA/cm² above the band gap of 0.26 eV, of which a film 500 nm thick on a mirror, with no reflection at its front, absorbs 69.0. With only the radiative loss of a perfect absorber with that gap, the film's efficiency would be 3.4%.", "Without the coupling, by the same functional and shift, absorption would reach 1 per μm at 0.35 eV, which is 0.05 eV above its band gap of 0.30 eV; at 589 nm the absorption would be 25 per μm and the index 2.16; the film's efficiency would be 4.9%.", "The shift exceeds the unshifted direct gap with the coupling, so the strength of the absorption near the edge is uncertain. With the coupling the unshifted direct gap is under 0.15 eV. In this sum one k-point at so narrow a gap stands for its whole cell of the mesh, or is missed, so the absorption near the edge and the permittivity can be out several times over.", "The remaining notes are on the crystal's structure and ground state.", "The crystal's strongest bonds, judged by their lengths, formed chains before its relaxation, and now form a three-dimensional network.", "In r²SCAN+rVV10, a gap as narrow as this crystal's is often half the real one, or less.", "Spin–orbit coupling takes the ground state's density of states at the Fermi level from 0.00 to 0.25 per eV per atom."], "on_the_method": {"known_error": "Our tests don't cover a spectrum that fails its checks."}}, "run_times": {"this_property": ["r²SCAN single point, 2 runs (11 atoms): 9 s (30 k-points) and 43 s (120 k-points) on 4 vCPUs (Intel Xeon).", "r²SCAN single point with band energies, 2 runs (11 atoms, 64 k-points): 9 s (bands at 119 k-points) and 12 s (bands at 71 k-points) on 16 vCPUs (Intel Xeon).", "HSE06 single point with band energies, 2 runs (11 atoms, 50 k-points, bands at 8 k-points): 24 s each on 32 vCPUs (Intel Xeon).", "HSE06 single point (11 atoms, 50 k-points): 19 s on 32 vCPUs (Intel Xeon).", "r²SCAN+SOC single point with band energies (11 atoms, 48 k-points, with a search for the band edges over many further k-points): 15 s on 16 vCPUs (Intel Xeon).", "r²SCAN+SOC ground state and band symmetries (11 atoms, 96 k-points): 67 s on 16 vCPUs (Intel Xeon).", "r²SCAN+SOC single point with independent-particle optics (11 atoms, 90 k-points, 720-point k-mesh for the optics, 238 bands): 7.0 min on 16 vCPUs (Intel Xeon).", "r²SCAN single point with independent-particle optics (11 atoms, 90 k-points, 720-point k-mesh for the optics, 119 bands): 40 s on 16 vCPUs (Intel Xeon).", "r²SCAN single point with independent-particle optics (11 atoms, 90 k-points, 119 bands, k·p interpolation between the k-points): 1.8 min on 4 vCPUs (Intel Xeon).", "Together these used 3.3 vCPU-hours."]}}